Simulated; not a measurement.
{"formula": "PdF2", "space_group": "Pa-3", "property": "refractive index and optical absorption", "method": {"name": "r²SCAN by independent particles, moved to HSE06's gap, without excitons, local fields, phonons or spin–orbit coupling", "program": "dft", "known_error": "We have no test on magnets, and in our tests on 54 other crystals with direct gaps over 1.2 eV, it missed the refractive index measured below the gap by 3% on average."}, "notes": ["The onsets share the error of HSE06's gap. In our one test on a magnet of a 4d or 5d metal HSE06's gap was about 2 eV wider than the measured one, and in 44 magnetic insulators of 3d metals it missed by 0.7 eV on average.", "Coordinates of k are in the reciprocal axes of the conventional cell.", "The remaining notes are on the crystal's structure and ground state.", "The measured crystal that matches it was made under high pressure, and may be only metastable at normal pressure.", "r²SCAN can choose the wrong magnetic order, or give one to a crystal that really has none."], "caution": "Some of these results are doubtful; see the notes after them.", "structure": {"cell": {"a": 5.331}, "sites": [["Pd", "4a", 0, 0, 0], ["F", "8c", 0.3432, 0.3432, 0.3432]], "relaxed_in": "r²SCAN", "starting_structure": "a measured one from the Crystallography Open Database"}, "values": {"refractive_index_at_long_wavelengths": 1.97, "electronic_permittivity": 3.9, "refractive_index_at_589_nm": 2.09, "abbe_number": 10, "onset_of_direct_absorption_at_1_per_μm_eV": 3.27, "onset_above_band_gap_eV": 0.24, "onset_of_direct_absorption_at_10_per_μm_eV": 3.48, "direct_absorption_at_589_nm_per_μm": 0, "efficiency_of_an_ideal_solar_cell_0.5_μm_thick_by_direct_absorption_percent": 2.3}, "ground_state": {"method": "r²SCAN", "program": "dft", "energy_above_hull_meV_per_atom": 0, "magnetic_order": "antiferromagnetic"}, "notes_on_the_results": {"notes": ["Every transition is moved up by 1.72 eV, which makes the least direct gap 3.16 eV, as in HSE06. The band gap in HSE06 is 3.02 eV, and without phonons nothing is absorbed between the two.", "The transition across r²SCAN's least direct gap, at a point near k = (0.3, 0, 0.05), is forbidden or nearly so: its Kane energy 2|p|²/m is under 0.01 eV. No transition at that point up to 3.0 eV higher has a mean Kane energy of 1 eV.", "The polarisations' onsets lie close together: their spread, from where one reaches 1 per μm to where all do, is 0.07 eV.", "Up to 10 eV, the mean ε₂, smoothed, has peaks of 5.5 at 3.8 eV and 3.0 at 7.9 eV.", "Sunlight (AM1.5G) offers 1.7 mA/cm² above the band gap of 3.02 eV, of which a film 500 nm thick on a mirror, with no reflection at its front, absorbs 0.9 by direct transitions. With only the radiative loss of a perfect absorber with that gap, a film's efficiency would be 2.3%. That is as uncertain as the absorption near the edge.", "The shift exceeds the gap that it corrects, so the strength of the absorption near the edge is uncertain. Where that absorption is strong, the index is uncertain too, even at long wavelengths. In a magnet one shift for all transitions is crude, and those within an ion's own shell, which colour many such crystals, are missing. Its magnetic order, with its orbitals, has less symmetry than the given structure, and so adds to any difference between polarisations. Domains, or warmth, would average that part out.", "The order of its spins splits polarisations that the given structure makes alike, so the spread of the onsets is unsure, and the birefringence may owe something to that order.", "The remaining notes are on the crystal's structure and ground state.", "In its magnetic order, a distortion strains the crystal by up to 1.8% and shifts atoms by up to 0.03 Å, which is averaged out in the structure that is given.", "Without a U, the gap in r²SCAN of a compound with moments on an open d shell can be several times too narrow."]}, "run_times": {"this_property": ["HSE06 single point with band energies (12 atoms, 54 k-points, bands at 3 k-points, spin-polarised): 31 s on 16 vCPUs (AMD EPYC).", "r²SCAN single point with independent-particle optics, 2 runs (12 atoms, 256 k-points, spin-polarised): 41 s (1 k-point for the optics, 36 empty bands) and 5.6 min (55 empty bands) on 16 vCPUs (AMD EPYC).", "Together these used 1.8 vCPU-hours."]}}